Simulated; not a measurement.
{"material": "amorphous SiO₂/largely crystalline HfO₂ with an oxide layer of 50% Ga and 50% Y", "family": "dipole layers between amorphous silica and largely crystalline hafnia", "design": {"dopant": "Ga", "codopant": "Y", "share": 50}, "added_cations_1e14_per_cm2": {"Ga": 3.63, "Y": 3.63}, "method": "Learned potentials made this structure. NEP89 quenched the two films, and PET-MAD relaxed them, and then, with every mass set to 25 u, melted the middle of the stack at 5000 K, held it at 3200 K for 4.5 ps, cooled it to 1400 K in 9 ps and then to 100 K, and relaxed it. r²SCAN at 500 eV (PAW, Γ point, dipole correction) then relaxed it for up to 12 steps, towards 0.12 eV/Å. Atoms tagged 0 stayed where the potentials put them, and those tagged 2 moved as one body. The undoped stacks' and crystalline oxides' values were calculated beforehand in the DFT code, with the same PAW files. A threshold shift is the vacuum step of a blank, which is the same stack with a layer of HfO₂, less this stack's.", "check_against_measurements": "This method missed its check: for six elements, differences between mean shifts were 0.32 V off, where 0.25 was allowed and predicting no change gives 0.44. That supports a large change's direction, and not its size. The other quantities are unchecked. No measured shift was compared for Ga. Measured with Y alone, in other stacks: −0.14 V for 0.1 nm of its oxide, and −0.22 V for 0.7 nm (Zheng et al., IEEE Transactions on Electron Devices, 2022).", "limits": "There is no silicon channel, gate metal or fixed charge, and the layer was put at the interface by hand. The potentials have no explicit long-range electrostatics. PET-MAD's energies favour large dipoles more than r²SCAN's do, so it probably exaggerates differences between layers. The slab's free faces can set its gap. The melt's height is fixed by an assumed volume for each oxide, which the added thickness mostly repeats.", "note": "This is one small glass. Its step scatters from glass to glass by 0.6 to 1.2 V, depending on the layer, so only the mean of many is a prediction. A state's shares are as the DFT code divides it among the atoms, and another division would give other shares.", "zero_of_the_shifts": "The blank only adds HfO₂ to HfO₂, which should shift nothing, yet its vacuum step lies 0.26 ± 0.05 V from that of the stack with no layer, for an unknown cause. So the zero of these shifts is unsure by about that much, and those from the blank were mostly more negative than the measured ones. This layer's mean shift is negative from the blank and positive from the stack with no layer, so the calculation doesn't show which way it moves a threshold.", "threshold_shift_of_all_cells_V": {"mean": -0.249, "standard_error": 0.071, "cells": 126, "mean_from_the_stack_with_no_layer": 0.009}, "r2SCAN": {"vacuum_step_hafnia_less_silica_eV": -0.985, "slab_gap_eV": 3.698, "highest_filled_state_shares": {"O": 0.93, "Si": 0.0, "Hf": 0.01, "Ga": 0.0, "Y": 0.06}, "lowest_empty_state_shares": {"O": 0.53, "Si": 0.01, "Hf": 0.24, "Ga": 0.15, "Y": 0.06}, "threshold_shift_V": -0.873, "largest_force_left_eV_per_angstrom": 0.118, "dopants": {"Ga": {"effective_coordination_number": 4.35, "oxygen_bond_angstrom": 1.884, "share_of_its_oxygens_on_Si": 0.13, "share_of_its_oxygens_on_Hf": 0.73}, "Y": {"effective_coordination_number": 5.01, "oxygen_bond_angstrom": 2.249, "share_of_its_oxygens_on_Si": 0.38, "share_of_its_oxygens_on_Hf": 0.62}}, "Si_O_Si_bridges": 44, "oxygens_on_one_Si": 8, "O_O_bonds": 0}, "structure_from_the_learned_potentials": {"cell_angstrom": [10.5, 10.5, 29.0], "elements": "O O Si O Si O O O O O Si Si O O O O O O O Si O O Si O O O O O Si O O O O Si O Si O Si O O Si O O O Si O O O Si O Si Si Si Si Si O O O O O O O O O Si Si Si Si O Si O Si Hf O O O Hf Hf O O O O O O Hf Hf O O O O O O O O O O O O O O O Hf Hf O O Hf Hf O O Hf Hf O O O Hf O O Hf Hf Hf O Hf O O O O O Hf O O Hf Hf O Hf O O O O Hf Hf O O Hf Hf O Ga O O O Ga Ga Y Y Y O O O O O Y O O O Ga", "tags": "00010011011110000011101100110101000001010110010010111111110011111000000011221221212122212111122122222211211112222122112211212112221121111212111211111111111111111111", "positions_angstrom": [[3.497, 2.172, 6.302], [4.709, 10.22, 8.629], [0.591, 2.062, 8.664], [7.324, 2.471, 9.366], [2.102, 1.363, 6.312], [1.678, 7.81, 5.204], [8.33, 4.545, 10.336], [4.218, 4.91, 12.863], [9.574, 1.588, 8.32], [8.722, 0.471, 10.542], [6.951, 3.982, 9.747], [8.482, 5.762, 11.375], [5.919, 4.038, 11.003], [1.025, 2.388, 5.647], [9.637, 4.157, 6.395], [4.038, 8.484, 5.856], [7.383, 0.137, 8.271], [5.687, 0.768, 6.462], [3.168, 1.142, 10.292], [5.525, 3.989, 12.598], [9.575, 6.711, 10.649], [10.448, 8.305, 8.937], [4.606, 1.006, 9.628], [5.173, 8.11, 10.496], [1.365, 6.654, 7.585], [8.922, 6.267, 8.016], [7.738, 8.087, 9.482], [2.403, 8.024, 9.84], [2.509, 8.99, 5.962], [7.182, 9.206, 11.793], [2.26, 10.498, 5.437], [2.724, 3.659, 11.066], [4.19, 7.248, 8.233], [8.236, 1.189, 9.139], [9.948, 6.637, 5.669], [6.011, 10.142, 7.603], [7.526, 5.428, 5.975], [3.893, 7.358, 9.813], [5.747, 3.474, 6.377], [10.159, 7.317, 14.231], [4.978, 2.168, 6.916], [7.074, 6.587, 11.52], [5.195, 0.084, 13.7], [4.911, 2.234, 8.56], [9.001, 5.64, 6.524], [4.136, 9.171, 15.644], [5.216, 6.1, 6.337], [1.629, 1.094, 7.861], [5.799, 1.035, 12.539], [0.963, 3.523, 8.024], [3.003, 5.094, 11.763], [9.175, 7.346, 9.2], [10.472, 8.925, 13.972], [2.202, 2.145, 11.108], [6.762, 8.004, 10.795], [3.665, 5.97, 10.576], [1.574, 4.13, 14.988], [2.223, 1.621, 12.649], [6.573, 4.87, 8.43], [2.074, 9.091, 7.515], [7.476, 1.106, 12.734], [5.593, 0.784, 10.924], [0.808, 2.054, 10.271], [9.463, 9.779, 12.944], [8.311, 10.352, 11.977], [6.244, 4.941, 6.823], [4.938, 7.596, 6.865], [1.471, 7.997, 8.51], [6.199, 8.6, 7.137], [1.042, 6.544, 5.986], [1.518, 5.007, 5.702], [0.704, 3.779, 6.422], [9.825, 9.709, 19.503], [6.767, 3.61, 17.192], [6.292, 6.6, 21.981], [9.792, 4.077, 21.791], [6.114, 6.463, 19.628], [8.042, 5.485, 22.273], [8.038, 9.364, 23.727], [9.332, 3.296, 18.345], [6.292, 4.076, 21.789], [8.01, 5.909, 20.102], [2.792, 6.6, 21.982], [1.442, 9.008, 13.382], [4.542, 5.486, 22.273], [1.04, 0.238, 22.259], [8.045, 6.925, 23.793], [7.246, 7.122, 15.603], [9.791, 1.357, 21.973], [2.981, 9.442, 18.108], [3.004, 6.842, 18.723], [6.411, 1.273, 18.405], [4.624, 5.331, 20.178], [4.539, 9.365, 23.73], [4.542, 6.925, 23.796], [1.028, 5.335, 20.145], [6.289, 9.328, 21.777], [4.54, 4.111, 23.742], [9.792, 6.603, 21.971], [4.54, 1.67, 23.787], [9.792, 9.331, 21.775], [6.293, 8.075, 23.363], [4.28, 7.859, 17.267], [4.354, 0.244, 20.089], [2.792, 9.326, 21.776], [0.045, 3.943, 16.99], [8.067, 2.008, 17.504], [9.464, 0.326, 17.861], [1.52, 0.972, 15.081], [1.041, 5.486, 22.272], [9.792, 8.073, 23.358], [1.042, 4.112, 23.744], [1.041, 1.669, 23.79], [0.683, 8.027, 19.833], [2.792, 8.074, 23.364], [2.791, 1.352, 21.971], [8.026, 10.386, 20.146], [5.609, 0.061, 16.029], [9.792, 2.819, 23.371], [6.291, 2.818, 23.369], [5.732, 6.394, 17.745], [2.817, 1.031, 18.599], [8.04, 4.111, 23.745], [9.649, 2.237, 15.955], [2.79, 4.076, 21.788], [10.333, 3.172, 13.293], [1.96, 4.551, 17.583], [4.54, 0.236, 22.257], [1.037, 6.924, 23.793], [6.291, 1.353, 21.975], [0.138, 5.321, 13.765], [2.803, 4.823, 19.403], [8.041, 1.669, 23.791], [2.604, 8.546, 19.83], [1.309, 0.022, 19.942], [5.083, 8.181, 19.646], [8.975, 8.108, 18.611], [1.04, 9.364, 23.729], [9.879, 6.438, 19.502], [8.041, 0.239, 22.258], [1.69, 5.615, 12.514], [1.31, 1.718, 17.592], [6.11, 10.043, 19.465], [2.791, 2.818, 23.367], [8.95, 5.224, 12.776], [0.183, 0.674, 16.405], [10.192, 9.485, 15.517], [3.696, 2.927, 18.888], [5.977, 9.274, 17.515], [1.295, 2.448, 14.056], [5.077, 2.804, 17.533], [8.39, 2.915, 14.23], [6.08, 5.368, 15.756], [9.097, 7.422, 16.308], [4.239, 1.15, 16.952], [3.821, 6.425, 15.906], [9.468, 4.787, 15.415], [10.089, 5.88, 17.65], [6.626, 4.27, 13.75], [2.962, 10.216, 14.047], [5.104, 2.445, 12.848], [4.437, 3.756, 16.054], [7.186, 1.294, 15.683], [2.982, 4.795, 16.036]]}, "structure_after_r2SCAN": {"cell_angstrom": [10.5, 10.5, 29.0], "elements": "O O Si O Si O O O O O Si Si O O O O O O O Si O O Si O O O O O Si O O O O Si O Si O Si O O Si O O O Si O O O Si O Si Si Si Si Si O O O O O O O O O Si Si Si Si O Si O Si Hf O O O Hf Hf O O O O O O Hf Hf O O O O O O O O O O O O O O O Hf Hf O O Hf Hf O O Hf Hf O O O Hf O O Hf Hf Hf O Hf O O O O O Hf O O Hf Hf O Hf O O O O Hf Hf O O Hf Hf O Ga O O O Ga Ga Y Y Y O O O O O Y O O O Ga", "tags": "00010011011110000011101100110101000001010110010010111111110011111000000011221221212122212111122122222211211112222122112211212112221121111212111211111111111111111111", "positions_angstrom": [[3.497, 2.172, 6.302], [4.709, 10.22, 8.629], [0.591, 2.062, 8.664], [7.321, 2.465, 9.371], [2.102, 1.363, 6.312], [1.678, 7.81, 5.204], [8.309, 4.532, 10.337], [4.144, 4.884, 12.808], [9.574, 1.588, 8.32], [8.75, 0.455, 10.504], [6.935, 3.973, 9.736], [8.442, 5.77, 11.35], [5.86, 4.04, 10.945], [1.025, 2.388, 5.647], [9.637, 4.157, 6.395], [4.038, 8.484, 5.856], [7.383, 0.137, 8.271], [5.687, 0.768, 6.462], [3.165, 1.121, 10.272], [5.469, 3.996, 12.535], [9.544, 6.715, 10.641], [10.448, 8.305, 8.937], [4.606, 1.006, 9.614], [5.162, 8.16, 10.494], [1.365, 6.654, 7.585], [8.922, 6.267, 8.016], [7.729, 8.099, 9.462], [2.408, 8.052, 9.836], [2.509, 8.99, 5.962], [7.199, 9.213, 11.782], [2.26, 10.498, 5.437], [2.742, 3.67, 10.928], [4.19, 7.248, 8.233], [8.236, 1.189, 9.139], [9.948, 6.637, 5.669], [6.011, 10.142, 7.603], [7.526, 5.428, 5.975], [3.897, 7.393, 9.805], [5.747, 3.474, 6.377], [10.178, 7.351, 14.094], [4.978, 2.168, 6.916], [7.036, 6.592, 11.473], [5.235, 0.082, 13.608], [4.911, 2.234, 8.56], [9.001, 5.64, 6.524], [4.118, 9.243, 15.491], [5.216, 6.1, 6.337], [1.629, 1.094, 7.861], [5.839, 1.055, 12.479], [0.963, 3.523, 8.024], [2.981, 5.093, 11.666], [9.166, 7.358, 9.192], [10.514, 8.952, 13.871], [2.213, 2.164, 11.05], [6.754, 8.028, 10.777], [3.692, 5.993, 10.536], [1.546, 4.184, 14.848], [2.244, 1.689, 12.594], [6.573, 4.87, 8.43], [2.074, 9.091, 7.515], [7.503, 1.139, 12.659], [5.614, 0.784, 10.88], [0.799, 2.05, 10.263], [9.508, 9.812, 12.864], [8.326, 10.364, 11.939], [6.244, 4.941, 6.823], [4.938, 7.596, 6.865], [1.471, 7.997, 8.51], [6.199, 8.6, 7.137], [1.042, 6.544, 5.986], [1.518, 5.007, 5.702], [0.704, 3.779, 6.422], [9.783, 9.82, 19.322], [6.757, 3.695, 16.944], [6.238, 6.777, 21.759], [9.738, 4.254, 21.569], [6.077, 6.605, 19.433], [7.988, 5.661, 22.051], [7.984, 9.54, 23.504], [9.281, 3.375, 18.204], [6.238, 4.252, 21.567], [7.962, 6.043, 19.9], [2.738, 6.776, 21.76], [1.486, 9.029, 13.29], [4.487, 5.662, 22.051], [0.986, 0.414, 22.036], [7.991, 7.102, 23.571], [7.244, 7.185, 15.398], [9.737, 1.533, 21.751], [2.922, 9.577, 17.899], [2.944, 6.981, 18.53], [6.326, 1.389, 18.201], [4.582, 5.485, 19.965], [4.485, 9.541, 23.508], [4.488, 7.101, 23.574], [0.993, 5.48, 19.942], [6.235, 9.505, 21.555], [4.486, 4.288, 23.52], [9.738, 6.779, 21.749], [4.485, 1.846, 23.565], [9.738, 9.508, 21.553], [6.238, 8.251, 23.141], [4.228, 7.96, 17.094], [4.287, 0.38, 19.868], [2.738, 9.502, 21.554], [0.032, 3.991, 16.872], [8.029, 2.096, 17.353], [9.433, 0.416, 17.676], [1.486, 1.001, 14.96], [0.986, 5.662, 22.05], [9.738, 8.249, 23.136], [0.988, 4.288, 23.522], [0.987, 1.845, 23.567], [0.643, 8.162, 19.641], [2.738, 8.251, 23.142], [2.737, 1.528, 21.749], [7.977, 10.549, 19.923], [5.602, 0.144, 15.871], [9.738, 2.995, 23.149], [6.237, 2.994, 23.147], [5.694, 6.51, 17.556], [2.781, 1.173, 18.379], [7.986, 4.287, 23.523], [9.623, 2.311, 15.808], [2.736, 4.252, 21.566], [10.322, 3.209, 13.164], [1.934, 4.685, 17.407], [4.486, 0.412, 22.035], [0.983, 7.1, 23.571], [6.237, 1.529, 21.753], [0.13, 5.351, 13.652], [2.767, 4.962, 19.214], [7.987, 1.846, 23.569], [2.558, 8.699, 19.628], [1.259, 0.17, 19.724], [5.011, 8.307, 19.463], [8.931, 8.22, 18.425], [0.986, 9.54, 23.507], [9.84, 6.563, 19.316], [7.987, 0.415, 22.036], [1.65, 5.636, 12.355], [1.256, 1.912, 17.41], [6.054, 10.169, 19.285], [2.737, 2.994, 23.145], [8.896, 5.223, 12.749], [0.152, 0.752, 16.262], [10.215, 9.508, 15.406], [3.674, 3.053, 18.681], [5.947, 9.368, 17.364], [1.267, 2.498, 13.965], [5.057, 2.896, 17.322], [8.373, 3.026, 14.115], [6.034, 5.477, 15.582], [9.075, 7.482, 16.151], [4.188, 1.253, 16.722], [3.772, 6.522, 15.734], [9.463, 4.84, 15.293], [10.066, 5.953, 17.496], [6.586, 4.333, 13.634], [2.969, 10.284, 13.931], [5.105, 2.442, 12.798], [4.402, 3.86, 15.871], [7.178, 1.358, 15.523], [2.948, 4.893, 15.858]]}, "run_times": ["melt and quench of 2 cells with the learned potential PET-MAD, 64 runs (164 atoms): 1,965 to 5,488 s each on 4 vCPUs (AMD EPYC, Intel Xeon).", "r²SCAN relaxation, 127 runs (164 atoms): 103 to 983 s each on 16 vCPUs (AMD EPYC, Intel Xeon).", "HSE06 single point, 4 runs (164 atoms): 441 to 606 s each on 16 vCPUs (AMD EPYC)."]}